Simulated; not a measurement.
{"formula": "Cd2Sn2AsP3", "space_group": "C2", "property": "Seebeck coefficient against doping and temperature", "of": {"carriers": "holes"}, "method": {"name": "Boltzmann equation at a constant relaxation time, on r²SCAN's bands with spin–orbit coupling and without rVV10", "program": "The DFT code and BoltzTraP2 26.3.1", "known_error": "In our tests on 18 doped crystals with gaps under 1 eV in r²SCAN, it missed 76 measured coefficients by 24 μV/K in the median, and nine in ten by under 100."}, "notes": ["BoltzTraP2 interpolated the bands from 393 k-points that symmetry leaves distinct, and misses further points near the edges by about 2 meV.", "Each mass is that of one parabolic band with as many holes and the same conductivity or Seebeck coefficient. Those are of the holes alone, and count the undoped crystal's own among them.", "The values without an axis are for grains of all orientations side by side. In so low a symmetry the axes are the conductivity's principal ones, which are found anew at each doping and temperature.", "While one sign of carrier conducts, the coefficient depends on how the relaxation time changes with energy, and not on its length. The second set of values has scattering in proportion to the density of states, which in doped crystals missed measurements by more, nearly always falling short, and sometimes had the wrong sign.", "Doping only moves the Fermi level in the static crystal's bands, which is crude at 10²¹ per cm³. Phonon drag and polarons are left out, and whether the crystal can be so doped or so heated isn't calculated."], "caution": "Some of these results are doubtful; see the notes after them.", "values": {"net_doping_per_cm3": [1e+18, 1e+19, 1e+20, 1e+21], "seebeck_coefficient_microvolt_per_K": {"300 K": [422, 249, 126, 48], "600 K": [581, 391, 218, 90], "900 K": [261, 461, 280, 123]}, "seebeck_coefficient_with_scattering_by_density_of_states_microvolt_per_K": {"300 K": [280, 114, 49, 23], "600 K": [345, 247, 108, 42], "900 K": [-383, 124, 164, 61]}, "seebeck_coefficient_by_axis_microvolt_per_K": {"best conducting": {"300 K": [388, 223, 126, 47], "600 K": [571, 382, 216, 89], "900 K": [265, 458, 278, 122]}, "second": {"300 K": [449, 266, 123, 48], "600 K": [586, 394, 216, 89], "900 K": [261, 461, 279, 122]}, "third": {"300 K": [449, 266, 128, 48], "600 K": [590, 398, 222, 90], "900 K": [257, 465, 283, 124]}}, "conductivity_over_relaxation_time_1e18_per_ohm_m_s": {"300 K": [0.07, 0.64, 5.5, 47], "600 K": [0.055, 0.55, 5.2, 45], "900 K": [0.083, 0.5, 4.8, 43]}, "conductivity_over_relaxation_time_by_axis_1e18_per_ohm_m_s": {"best conducting": {"300 K": [0.093, 0.78, 5.8, 50], "600 K": [0.062, 0.61, 5.5, 48], "900 K": [0.089, 0.54, 5.2, 46]}, "second": {"300 K": [0.062, 0.61, 5.6, 46], "600 K": [0.054, 0.54, 5.2, 45], "900 K": [0.082, 0.5, 4.8, 42]}, "third": {"300 K": [0.055, 0.54, 5.0, 44], "600 K": [0.05, 0.49, 4.8, 43], "900 K": [0.078, 0.47, 4.5, 41]}}, "undoped_seebeck_coefficient_microvolt_per_K": {"600 K": -368, "900 K": -229}, "undoped_seebeck_coefficient_with_scattering_by_density_of_states_microvolt_per_K": {"600 K": -498, "900 K": -317}, "undoped_seebeck_coefficient_by_axis_microvolt_per_K": {"best conducting": {"600 K": -363, "900 K": -228}, "second": {"600 K": -369, "900 K": -229}, "third": {"600 K": -373, "900 K": -229}}, "undoped_conductivity_over_relaxation_time_1e18_per_ohm_m_s": {"600 K": 0.0078, "900 K": 0.11}, "undoped_conductivity_over_relaxation_time_by_axis_1e18_per_ohm_m_s": {"best conducting": {"600 K": 0.0084, "900 K": 0.12}, "second": {"600 K": 0.0077, "900 K": 0.11}, "third": {"600 K": 0.0073, "900 K": 0.1}}, "undoped_carriers_of_each_sign_per_cm3": {"600 K": 1.9e+16, "900 K": 3.2e+17}, "fermi_level_below_the_valence_band_top_eV": {"300 K": [-0.05, 0.02, 0.11, 0.31], "600 K": [-0.19, -0.06, 0.07, 0.3], "900 K": [-0.35, -0.18, 0.02, 0.28]}, "conductivity_mass_in_electron_masses": {"300 K": [0.4, 0.44, 0.52, 0.6], "600 K": [0.51, 0.52, 0.55, 0.62], "900 K": [0.57, 0.57, 0.58, 0.65]}, "seebeck_mass_in_electron_masses": {"300 K": [0.57, 0.67, 1.0, 1.6], "600 K": [1.0, 1.0, 1.2, 1.6], "900 K": [1.3, 1.3, 1.3, 1.5]}, "highest_power_factor_over_relaxation_time_1e10_W_per_m_K2_s": {"300 K": 11, "600 K": 37, "900 K": 65}, "doping_at_that_power_factor_per_cm3": {"300 K": 6e+20, "600 K": 7e+20, "900 K": 9e+20}, "seebeck_coefficient_at_that_power_factor_microvolt_per_K": {"300 K": 63, "600 K": 106, "900 K": 132}, "with_a_coefficient_of_at_least_100_microvolt_per_K": {"highest_power_factor_over_relaxation_time_1e10_W_per_m_K2_s": {"300 K": 9.5}, "doping_at_that_power_factor_per_cm3": {"300 K": 2e+20}, "seebeck_coefficient_at_that_power_factor_microvolt_per_K": {"300 K": 101}}, "gap_of_these_bands_eV": 0.61}, "structure": {"cell": {"a": 13.079, "b": 5.939, "c": 5.977, "beta": 116.97}, "sites": [["Cd", "4c", 0.1297, 0, 0.8697], ["Sn", "4c", 0.1256, 0.511, 0.3785], ["As", "2a", 0, 0.2561, 0], ["P", "2b", 0, 0.751, 0.5], ["P", "4c", 0.2505, 0.2596, 0.7409]], "relaxed_in": "r²SCAN+rVV10", "starting_structure": "a calculated one from the Open Quantum Materials Database"}, "ground_state": {"method": "r²SCAN+rVV10", "program": "dft", "energy_above_hull_meV_per_atom": 2, "magnetic_order": "none"}, "notes_on_the_results": {"notes": ["The undoped crystal's own electrons and holes change the coefficient by 10 μV/K or more up to 10¹⁸ per cm³ at 900 K, and the second set's often at heavier doping and lower temperature too. Those values hang on the gap, and on giving electrons and holes the same relaxation time. r²SCAN usually makes a gap too narrow. HSE06 gives these bands a gap of 0.99 eV.", "The bands have a gap of 0.61 eV, against a gap of 0.62 eV without spin–orbit coupling.", "Within 0.3 eV of their top, the valence bands have maxima at Γ (one valley), at Γ (one valley, 0.09 eV lower) and at Γ (one valley, 0.21 eV lower).", "The undoped values hang on the gap, and the coefficient above all on the assumption that electrons and holes have the same relaxation time. At 600 K they hold only for a perfect crystal, since a real one's defects can outnumber so few carriers. At 300 K the gap is too wide for the sums to give them.", "The highest power factor is sought among the dopings of 10¹⁷ to 10²¹ per cm³ that give the coefficient the carriers' own sign, and leave the Fermi level within 0.5 eV of the gap. At 300 K its coefficient is under 100 μV/K in size, so the carriers' own conduction of heat would leave a poor thermoelectric.", "The remaining notes are on the crystal's structure and ground state.", "At its size, the gap in r²SCAN+rVV10 is typically 20 to 40% too narrow, by our tests, and can be under half the real one."]}, "run_times": {"this_property": ["r²SCAN single point, 2 runs (8 atoms): 12 s (48 k-points) and 27 s (200 k-points) on 4 vCPUs.", "r²SCAN single point with band energies, 2 runs (8 atoms, 128 k-points): 17 s (bands at 5 k-points) and 34 s (bands at 194 k-points) on 4 vCPUs (Intel Xeon 6975P-C).", "r²SCAN+SOC single point with band energies (8 atoms, 96 k-points, bands at 58 k-points): 4 s on one H100 GPU.", "r²SCAN+SOC single point with band energies, 2 runs (8 atoms, 96 k-points): 28 s (bands at 151 k-points) and 84 s (bands at 172 k-points) on 16 vCPUs.", "r²SCAN+SOC single point with band energies (8 atoms, 96 k-points, bands at 40 k-points): 48 s on 4 vCPUs (Intel Xeon 6975P-C).", "BoltzTraP2, band interpolation and Boltzmann transport (8 atoms, 12 bands, 393 irreducible k-points): 19 s on 4 vCPUs (AMD EPYC).", "BoltzTraP2, band interpolation and search for valleys (8 atoms, 12 bands, 393 irreducible k-points): 18 s on 4 vCPUs (Intel Xeon).", "Together these used 42 vCPU-minutes and 4 s of an H100."]}}